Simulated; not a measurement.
{"formula": "CaMn(HAsO4)2·2H2O", "space_group": "P-1", "property": "refractive index and optical absorption", "method": {"name": "r²SCAN+U+rVV10 by independent particles, moved to HSE06's gap, without excitons, local fields, phonons or spin–orbit coupling", "program": "dft", "known_error": "We have no test on magnets, and in our tests on 54 other crystals with direct gaps over 1.2 eV, it missed the refractive index measured below the gap by 3% on average."}, "notes": ["In a magnet one shift for all transitions is crude, and those within an ion's own shell, which colour many such crystals, are missing. Local fields would lower the index and the absorption most for light polarised perpendicular to its layers. In our tests on four layered semiconductors, that index less the one within the layers was 0.2 to 0.6 too high, so a large birefringence may be half the real one, and a small one many times too small or of the wrong sign.", "The onsets share the error of HSE06's gap. We have no test on such salts of divalent manganese, and in our tests on ten ionic halides without moments, to which it gave 4 to 6 eV, HSE06 was 1.1 to 2.6 eV narrower than the measured band gap.", "The remaining notes are on the crystal's structure and ground state.", "In our tests on oxides of divalent Mn or Ni, the gap in r²SCAN with a U was mostly too narrow, by up to 1.8 eV.", "r²SCAN+U+rVV10 can choose the wrong magnetic order, or give one to a crystal that really has none."], "structure": {"cell": {"a": 6.938, "b": 7.566, "c": 8.389, "alpha": 83.77, "beta": 82.16, "gamma": 81.4}, "sites": [["Ca", "2i", 0.1297, 0.393, 0.1711], ["Mn", "2i", 0.3348, 0.6545, 0.4228], ["H", "2i", 0.1483, 0.1048, 0.9444], ["H", "2i", 0.2432, -0.0336, 0.6857], ["H", "2i", 0.2213, 0.0175, 0.104], ["H", "2i", 0.2924, 1.0176, 0.341], ["H", "2i", 0.4245, 0.716, 0.0524], ["H", "2i", 0.5013, 0.9267, 0.2643], ["As", "2i", 0.1662, 0.2696, 0.5799], ["As", "2i", 0.3654, 0.6324, 0.8185], ["O", "2i", 0.0546, 0.6291, 0.3456], ["O", "2i", 0.1365, 0.1196, 0.0593], ["O", "2i", 0.1602, 0.1925, 0.402], ["O", "2i", 0.1799, 0.5276, 0.9102], ["O", "2i", 0.2333, 0.092, 0.7214], ["O", "2i", 0.3072, 0.765, 0.6534], ["O", "2i", 0.341, 0.403, 0.5729], ["O", "2i", 0.3627, 0.9101, 0.2867], ["O", "2i", 0.4166, 0.7836, 0.9462], ["O", "2i", 0.4222, 0.5092, 0.205]], "relaxed_in": "r²SCAN+U+rVV10 (U = 1.7 eV on Mn)", "starting_structure": "a measured one from the Crystallography Open Database"}, "values": {"refractive_index_at_long_wavelengths": 1.65, "electronic_permittivity": 2.72, "refractive_index_at_589_nm": 1.67, "refractive_index_at_589_nm_by_polarisation": {"at 49° from b": 1.66, "at 26° from c": 1.67, "at 42° from a": 1.68}, "birefringence_at_long_wavelengths": 0.021, "birefringence_at_589_nm": 0.021, "abbe_number": 53, "onset_of_direct_absorption_at_1_per_μm_eV": 5.22, "onset_above_band_gap_eV": 1.07, "onset_of_direct_absorption_at_10_per_μm_eV": 6.76, "direct_absorption_at_589_nm_per_μm": 0, "efficiency_of_an_ideal_solar_cell_0.5_μm_thick_by_direct_absorption_percent": 0.0}, "measured": ["Measured: refractive index 1.642 (fluckite, at 589 nm, greatest principal value).", "Measured: refractive index 1.618 (fluckite, at 589 nm, least principal value)."], "ground_state": {"method": "r²SCAN+U+rVV10", "program": "dft", "energy_above_hull_meV_per_atom": 10, "magnetic_order": "antiferromagnetic"}, "notes_on_the_results": {"notes": ["Every transition is moved up by 1.17 eV, which makes the least direct gap 4.15 eV, as in HSE06. That is also its band gap.", "The transition across r²SCAN+U+rVV10's least direct gap is forbidden or nearly so: its Kane energy 2|p|²/m is under 0.01 eV. The first transition at that point whose mean Kane energy is 1 eV or more lies 2.40 eV higher.", "Direct absorption that is under 1 per μm, but can still matter in a thick piece, begins at the least direct gap of 4.15 eV.", "Some polarisation reaches 1 per μm at 5.00 eV, and at 5.49 eV all of them do, a spread of 0.49 eV. The first polarisation lies along a and the last at 32° from b, 87° apart."]}, "run_times": {"this_property": ["HSE06 single point with band energies (80 atoms, 8 k-points, bands at 4 k-points, spin-polarised): 1.9 min on 32 vCPUs (AMD EPYC).", "r²SCAN+U+rVV10 single point with independent-particle optics (80 atoms, 48 k-points, 241 empty bands, spin-polarised): 52 min on 32 vCPUs (AMD EPYC).", "r²SCAN+U+rVV10 single point with independent-particle optics (80 atoms, 48 k-points, 1 k-point for the optics, 154 empty bands, spin-polarised): 4.2 min on 16 vCPUs (AMD EPYC).", "Together these used 30 vCPU-hours."]}}